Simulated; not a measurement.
{"formula": "Hf3Zr3CoAl2", "space_group": "P-62m", "property": "a calculation that gave no result", "of": {"calculation": "magnetocrystalline anisotropy", "settings": {"functional": "r2SCAN", "self-consistent": false}}, "method": {"name": "magnetocrystalline anisotropy, for the crystal as relaxed in r²SCAN", "program": "dft"}, "notes": ["The remaining notes are on the crystal's structure and ground state.", "r²SCAN puts the magnetic metals Cr, Fe and Co too low in energy beside many of their compounds, so one that has been made can seem unstable, most of all where that element is among its competing phases."], "caution": "The crystal's structure or ground state is in some doubt; see the notes after the results.", "structure": {"cell": {"a": 7.866, "c": 3.332}, "sites": [["Hf", "3f", 0.2465, 0, 0], ["Zr", "3g", 0.5994, 0, 0.5], ["Co", "1b", 0, 0, 0.5], ["Al", "2c", "1/3", "2/3", 0]], "relaxed_in": "r²SCAN", "starting_structure": "a calculated one from the Open Quantum Materials Database"}, "ground_state": {"method": "r²SCAN", "program": "dft", "energy_above_hull_meV_per_atom": 12, "magnetic_order": "ferromagnetic", "kind_of_order_is_decided_in_this_method": false}, "notes_on_the_results": {"notes": ["The anisotropy is not settled, since the spins' response to spin–orbit coupling could not be solved.", "The remaining notes are on the crystal's structure and ground state.", "DFT often gives a metal weak moments that the real one lacks, so this one's may not be real."]}, "run_times": {"this_calculation": ["r²SCAN single point with force-theorem magnetic anisotropy, stopped by an error (9 atoms, 275 k-points, spin-polarised): 53 s on 16 vCPUs (AMD EPYC)."]}}